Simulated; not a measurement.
{"formula": "SrNi4P2", "space_group": "R-3m", "property": "relaxed structure and formation energy", "method": {"name": "r²SCAN", "program": "dft", "known_error": "On magnetic metals in our tests, it missed measured formation enthalpies by 0.08 eV per atom and volumes by 2% on average. Its competing phases and elements may have used any of our builds. Put on one zero, their energies agreed within 0.13 meV per atom in nine of ten, but about one magnetic run in fifty ended in another state."}, "notes": ["A learned potential took the relaxation's first steps, and DFT finished it. No distortion of lower symmetry was looked for, except any that an order of spins or orbitals brings, so the crystal may be unstable against one.", "The hull is built from a list of measured and predicted phases of these elements, in the same method. Most of those were relaxed by a learned potential and then loosely by DFT, which in a few left the potential's cell as it was.", "In our tests the cohesive energies of 22 transition metals missed by 0.4 eV per atom on average, and a compound carries its elements' errors in proportion.", "The states at the Fermi level are averaged over about 0.1 eV.", "A label such as Ni1 counts that element's sites, in the structure's order.", "The formation energy is relative to fcc Sr (ferromagnetic in r²SCAN, unlike the real metal; the moments lower that metal by about 8 meV per Sr atom), ferromagnetic fcc Ni and black P (measured enthalpies usually start from red P or else from white P, which lies higher).", "Our list of phases has no other structure of this formula, so none was compared."], "caution": "Some of these results are doubtful; see the notes after them.", "values": {"formation_energy_eV_per_atom": -0.637, "energy_above_hull_meV_per_atom": 69, "cohesive_energy_eV_per_atom": 4.52, "band_gap_eV": 0.0, "states_at_fermi_level_per_eV_per_atom": 0.55, "unenhanced_sommerfeld_coefficient_mJ_per_K2_per_mol_of_atoms": 1.3, "density_g_per_cm3": 6.33, "volume_Å3_per_atom": 14.39, "magnetic_order": "antiferromagnetic", "kind_of_order_is_decided_in_this_method": false, "net_moment_μB_per_formula_unit": 0.0, "dimensions_of_bonding": 3, "is_polar": false, "nearest_neighbours_Å": {"Ni–P": 2.22, "Sr–P": 3.14}, "neighbours": {"Sr": "6 P at 3.14 Å [SrP₆ octahedron, angles 76 to 104°]", "Ni1": "4 P (1 at 2.22 and 3 at 2.50 Å) and 6 Ni (3 at 2.42 and 3 at 2.49 Å) [NiP₄ tetrahedron, uneven bonds, angles 101 to 117°]", "Ni2": "3 P at 2.24 Å and 3 Ni at 2.42 Å", "P": "7 Ni (1 at 2.22, 3 at 2.24 and 3 at 2.50 Å) and 3 Sr at 3.14 Å"}, "shortest_distances_of_other_pairs_Å": {"Sr–Ni": 3.28, "Sr–Sr": 3.87}, "lowest_mixture_of_other_formulas": [{"formula": "SrNi5P3", "space_group": "Cmcm", "share_of_atoms": 0.643, "formation_energy_eV_per_atom": -0.764, "structure_is_from": "the Materials Project"}, {"formula": "SrNiP", "space_group": "Cmce", "share_of_atoms": 0.214, "formation_energy_eV_per_atom": -1.005, "structure_is_by_analogy": true}, {"formula": "Ni", "share_of_atoms": 0.143}], "energy_above_that_mixture_meV_per_atom": 69}, "structure": {"cell": {"a": 3.873, "c": 23.265}, "sites": [["Sr", "3a", 0, 0, 0], ["Ni", "6c", 0, 0, 0.1431], ["Ni", "6c", 0, 0, 0.4368], ["P", "6c", 0, 0, 0.2384]], "relaxed_in": "r²SCAN", "before_relaxation": {"source": "a calculated one from the Alexandria database", "space_group": "R-3m", "cell": {"a": 3.915, "c": 23.23}, "sites": [["Sr", "3a", 0, 0, 0], ["Ni", "6c", 0, 0, 0.1433], ["Ni", "6c", 0, 0, 0.4377], ["P", "6c", 0, 0, 0.2395]]}}, "notes_on_the_results": {"notes": ["Through its 6 P, Sr shares faces with 2 Ni, edges with 6 Sr and 6 Ni, and corners with 24 Ni. Through its 4 P, Ni1 shares a face with 1 Sr, edges with 6 Ni, and corners with 9 Sr and 12 Ni (Ni–P–Ni 85 to 148°). Through its 3 P, Ni2 shares edges with 3 Sr and 3 Ni, and corners with 3 Sr and 12 Ni (Ni–P–Ni 85 to 148°).", "The magnetic order is undecided, since the lowest states are too close to rank with confidence. DFT often gives a metal weak moments that the real one lacks, so this one's may not be real."]}, "run_times": {"relaxation_and_ground_state": ["The learned potential PET-OMat, first guess at the structure, which DFT may not use (7 atoms): 9 s on 4 vCPUs (AMD EPYC).", "r²SCAN single point, 13 runs: from 7 s (7 atoms, 100 k-points, spin-polarised) to 27 s (7 atoms, 432 k-points, spin-polarised, light settings) on 4 vCPUs (AMD EPYC), summing to 3.2 min.", "r²SCAN single point, 11 runs (spin-polarised): from 9 s (14 atoms, 196 k-points, light settings) to 13 s (14 atoms, 675 k-points) on 16 vCPUs (AMD EPYC), summing to 2.0 min.", "r²SCAN relaxation, 3 runs (spin-polarised): from 12 s (7 atoms, 400 k-points, 6 steps) to 22 s (14 atoms, 675 k-points, 4 steps) on 16 vCPUs (AMD EPYC), summing to 54 s.", "r²SCAN single point with band energies (14 atoms, 675 k-points, bands at 148 k-points, spin-polarised): 37 s on 16 vCPUs (AMD EPYC).", "Together these used 70 vCPU-minutes."]}}